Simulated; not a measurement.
{"formula": "Ba2Mg2Zn3", "space_group": "C2/m", "property": "Bader charges", "method": {"name": "r²SCAN, with Bader's analysis of the density", "program": "our DFT code", "known_error": "In our tests on over 100 crystals, our DFT code's and VASP's mean charges of an element differed by 0.01 e in the median, and by about 0.3 e at most, in perchlorates, where our DFT code's match a calculation with all the electrons."}, "notes": ["A Bader charge is not an oxidation state: in a salt it's usually smaller, and in an alloy it also counts how the atoms share the space.", "Our own script averages the atoms' charges, and gives any maximum of the density on a bond between two like atoms of a non-metal or metalloid to those atoms.", "Electrons between the atoms, as in an electride, count as an atom's unless the density has a maximum there."], "structure": {"cell": {"a": 12.607, "b": 4.862, "c": 7.45, "beta": 126.05}, "sites": [["Ba", "4i", 0.3356, 0, 0.2144], ["Mg", "4i", 0.3602, 0, 0.7243], ["Zn", "2a", 0, 0, 0], ["Zn", "4i", 0.0686, 0, 0.3986]], "relaxed_in": "r²SCAN", "starting_structure": "a calculated one from the Alexandria database"}, "values": {"mean_charges_e": {"Ba": 0.92, "Mg": 0.99, "Zn": -1.27}, "mean_basin_volumes_Å3": {"Ba": 30.0, "Mg": 14.0, "Zn": 32.2}}, "ground_state": {"method": "r²SCAN", "program": "our DFT code", "energy_above_hull_meV_per_atom": 72, "magnetic_order": "none"}, "run_times": {"this_property": ["Our DFT code, r²SCAN single point with Bader charges (7 atoms, 480 k-points): 15 s on 16 vCPUs (AMD EPYC)."]}}